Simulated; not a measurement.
{"material": "amorphous SiO₂/largely crystalline HfO₂ with an oxide layer of 75% Dy and 25% Ti", "family": "dipole layers between amorphous silica and largely crystalline hafnia", "design": {"dopant": "Dy", "codopant": "Ti", "share": 25}, "added_cations_1e14_per_cm2": {"Dy": 5.44, "Ti": 1.81}, "method": "Learned potentials made this structure. NEP89 quenched the two films, and PET-MAD relaxed them, and then, with every mass set to 25 u, melted the middle of the stack at 5000 K, held it at 3200 K for 4.5 ps, cooled it to 1400 K in 9 ps and then to 100 K, and relaxed it. r²SCAN in our DFT code at 500 eV (PAW, Γ point, dipole correction) then relaxed it for up to 12 steps, towards 0.12 eV/Å. Atoms tagged 0 stayed where the potentials put them, and those tagged 2 moved as one body. The undoped stacks' and crystalline oxides' values were calculated beforehand in our DFT code, with the same PAW files. A threshold shift is the vacuum step of a blank, which is the same stack with a layer of HfO₂, less this stack's. The learned potential is poor for open 4f shells, so it melted Y in place of Dy, and only the DFT relaxation tells the two apart. There Dy is trivalent, with its 4f electrons held in the core, so their levels are left out of the gap.", "check_against_measurements": "This method missed its check: for six elements, differences between mean shifts were 0.32 V off, where 0.25 was allowed and predicting no change gives 0.44. That supports a large change's direction, and not its size. The other quantities are unchecked. Measured with Dy alone, in other stacks: about −0.25 V from a 1 nm cap, of which an unknown share reached the interface (Van Elshocht et al., Journal of Vacuum Science and Technology B 27, 209, 2009). Measured with Ti alone, in other stacks: about +0.25 V for 1 nm of its oxide (Maeng et al., Applied Physics Letters 96, 082905, 2010).", "limits": "There is no silicon channel, gate metal or fixed charge, and the layer was put at the interface by hand. The potentials have no explicit long-range electrostatics. PET-MAD's energies favour large dipoles more than r²SCAN's do, so it probably exaggerates differences between layers. The slab's free faces can set its gap. The melt's height is fixed by an assumed volume for each oxide, which the added thickness mostly repeats.", "note": "This is one small glass. Its step scatters from glass to glass by 0.6 to 1.2 V, depending on the layer, so only the mean of many is a prediction. A state's shares are as our DFT code divides it among the atoms, and another division would give other shares.", "caution": "Some of these results are doubtful; see the notes after them.", "zero_of_the_shifts": "The blank only adds HfO₂ to HfO₂, which should shift nothing, yet its vacuum step lies 0.26 ± 0.05 V from that of the stack with no layer, for an unknown cause. So the zero of these shifts is unsure by about that much, and those from the blank were mostly more negative than the measured ones. This layer's mean shift is negative from the blank and positive from the stack with no layer, so the calculation doesn't show which way it moves a threshold.", "threshold_shift_of_all_cells_V": {"mean": -0.188, "standard_error": 0.069, "cells": 127, "mean_from_the_stack_with_no_layer": 0.077}, "r2SCAN": {"vacuum_step_hafnia_less_silica_eV": -0.94, "slab_gap_eV": 3.852, "highest_filled_state_shares": {"Si": 0.0, "O": 0.95, "Hf": 0.04, "Dy": 0.0, "Ti": 0.0}, "lowest_empty_state_shares": {"Si": 0.01, "O": 0.2, "Hf": 0.04, "Dy": 0.01, "Ti": 0.74}, "threshold_shift_V": -0.465, "largest_force_left_eV_per_angstrom": 0.061, "dopants": {"Dy": {"effective_coordination_number": 4.72, "oxygen_bond_angstrom": 2.231, "share_of_its_oxygens_on_Si": 0.38, "share_of_its_oxygens_on_Hf": 0.55}, "Ti": {"effective_coordination_number": 4.11, "oxygen_bond_angstrom": 1.844, "share_of_its_oxygens_on_Si": 0.44, "share_of_its_oxygens_on_Hf": 0.33}}, "Si_O_Si_bridges": 42, "oxygens_on_one_Si": 12, "O_O_bonds": 0}, "structure_from_the_learned_potentials": {"cell_angstrom": [10.5, 10.5, 29.0], "elements": "Si O Si O O Si Si O Si O O O O Si O Si O O O O Si O Si O O Si Si Si O O O O Si O O Si O O O Si O O O Si O Si O O O O O O O Si Si O O O O O O O Si Si Si O Si O O Si O O O Hf O O O Hf Hf O Hf O O O O O O O O O O Hf O O O Hf O O O Hf O O O O O Hf O O O Hf O Hf O Hf Hf O Hf O O O O O Hf Hf O Hf Hf O O O Hf O Hf Hf O O Hf O O O Hf O Hf Hf Dy Dy Dy Dy O O Dy O O O O O O O Ti Ti O O Dy O O", "tags": "000011000110111111111010000111101010110101001101010011001110000000001100122111212212122122211111112122112221221221221211122211112212211221222111111111111111111111111", "positions_angstrom": [[4.75, 7.036, 8.648], [2.42, 5.132, 5.902], [0.911, 1.338, 6.167], [9.968, 1.146, 5.398], [5.108, 0.82, 12.295], [7.943, 6.423, 8.833], [4.015, 5.354, 6.28], [6.361, 6.863, 8.858], [9.177, 10.267, 5.831], [10.377, 8.262, 10.045], [3.59, 5.906, 12.718], [8.077, 5.046, 8.001], [2.684, 3.5, 12.721], [1.974, 2.078, 12.432], [8.601, 6.08, 10.339], [0.352, 8.42, 11.634], [9.191, 5.316, 15.098], [0.541, 10.012, 11.871], [7.22, 8.549, 11.241], [2.243, 8.712, 9.313], [1.438, 4.674, 9.41], [4.184, 5.686, 7.889], [3.021, 8.264, 10.659], [8.884, 2.545, 8.113], [4.571, 6.675, 5.492], [6.017, 2.934, 6.255], [1.333, 4.062, 6.496], [4.173, 0.591, 11.012], [1.859, 7.736, 11.69], [6.688, 3.197, 13.47], [3.742, 9.506, 11.414], [9.097, 10.41, 7.471], [10.322, 4.848, 14.066], [2.568, 8.235, 5.511], [4.534, 0.786, 9.462], [8.727, 3.839, 7.14], [8.671, 0.659, 12.283], [7.093, 0.896, 9.618], [7.56, 3.459, 6.05], [9.227, 4.704, 11.014], [10.188, 4.301, 6.503], [2.791, 1.394, 11.212], [1.618, 2.688, 5.661], [0.97, 7.788, 8.864], [1.246, 6.23, 9.002], [10.054, 0.781, 11.548], [4.386, 8.223, 7.588], [0.435, 2.1, 11.893], [6.209, 0.022, 7.507], [9.785, 0.625, 9.882], [0.701, 8.116, 7.329], [10.209, 9.089, 5.311], [10.484, 4.216, 10.048], [3.57, 4.546, 11.817], [6.171, 10.5, 5.877], [0.667, 1.459, 7.767], [8.597, 7.732, 8.241], [5.109, 4.101, 11.521], [4.127, 7.217, 10.132], [5.818, 1.536, 5.416], [7.659, 10.104, 5.301], [1.819, 3.884, 8.017], [4.148, 8.184, 5.965], [5.887, 1.155, 8.617], [1.2, 8.951, 6.025], [4.926, 4.071, 5.863], [9.696, 1.158, 8.357], [5.078, 9.391, 5.376], [7.889, 3.787, 11.205], [6.62, 4.212, 12.24], [1.77, 10.483, 6.037], [5.759, 2.565, 7.826], [7.186, 7.977, 19.943], [4.328, 2.53, 23.275], [0.328, 9.533, 21.686], [7.004, 4.323, 20.025], [9.198, 1.675, 19.265], [5.787, 9.442, 19.258], [6.994, 7.78, 22.172], [3.91, 10.39, 19.226], [4.331, 6.028, 23.273], [3.185, 0.78, 23.696], [8.019, 0.61, 15.614], [5.627, 7.778, 23.644], [10.389, 9.721, 18.311], [0.33, 6.032, 21.686], [5.578, 9.532, 21.688], [9.875, 4.978, 12.492], [0.375, 4.279, 23.641], [8.104, 2.53, 21.883], [8.106, 6.03, 21.881], [3.912, 7.268, 17.509], [2.38, 8.695, 17.47], [8.83, 8.489, 16.363], [5.165, 2.716, 18.642], [8.75, 8.139, 18.302], [2.492, 8.394, 14.513], [1.68, 0.901, 20.079], [8.434, 4.28, 23.694], [1.74, 9.547, 19.192], [5.576, 2.531, 21.688], [3.186, 7.781, 23.695], [0.142, 2.413, 17.204], [5.158, 5.584, 17.891], [0.325, 2.529, 21.683], [9.58, 2.529, 23.271], [3.184, 4.28, 23.699], [4.683, 7.631, 19.413], [5.626, 4.279, 23.644], [9.582, 9.529, 23.274], [6.468, 0.771, 20.05], [9.579, 6.029, 23.271], [0.378, 0.781, 23.643], [0.531, 2.689, 19.328], [1.743, 4.28, 22.17], [2.856, 9.531, 21.884], [3.865, 1.802, 19.797], [5.578, 6.029, 21.687], [5.444, 8.688, 17.223], [1.63, 7.798, 20.067], [1.683, 4.217, 20.177], [8.436, 0.782, 23.698], [4.33, 9.53, 23.273], [6.993, 0.78, 22.173], [7.55, 9.928, 18.048], [9.24, 0.868, 17.235], [7.798, 7.478, 12.693], [10.395, 7.025, 17.996], [2.853, 2.531, 21.885], [2.857, 6.029, 21.884], [7.229, 2.478, 19.244], [5.626, 0.782, 23.645], [1.743, 0.779, 22.169], [6.211, 6.141, 19.442], [10.09, 4.467, 18.882], [8.105, 9.53, 21.89], [1.745, 7.78, 22.17], [5.451, 0.027, 14.941], [8.436, 7.777, 23.698], [0.377, 7.781, 23.642], [6.992, 4.28, 22.17], [0.356, 0.288, 15.88], [6.89, 9.443, 15.912], [0.974, 5.946, 19.373], [8.843, 4.702, 17.099], [3.721, 10.168, 13.826], [6.992, 1.146, 13.537], [8.023, 9.414, 9.528], [7.07, 8.447, 14.218], [2.683, 4.599, 10.437], [0.588, 8.643, 16.082], [2.088, 1.178, 13.798], [0.243, 3.307, 14.464], [3.672, 6.176, 15.73], [2.568, 2.609, 18.579], [6.862, 5.756, 12.647], [1.114, 5.847, 14.356], [7.749, 6.352, 18.095], [2.759, 6.577, 14.214], [1.147, 2.071, 15.474], [2.499, 5.802, 18.12], [7.823, 2.744, 17.391], [3.682, 4.015, 17.323], [9.818, 7.814, 12.68], [2.684, 2.734, 15.891]]}, "structure_after_r2SCAN": {"cell_angstrom": [10.5, 10.5, 29.0], "elements": "Si O Si O O Si Si O Si O O O O Si O Si O O O O Si O Si O O Si Si Si O O O O Si O O Si O O O Si O O O Si O Si O O O O O O O Si Si O O O O O O O Si Si Si O Si O O Si O O O Hf O O O Hf Hf O Hf O O O O O O O O O O Hf O O O Hf O O O Hf O O O O O Hf O O O Hf O Hf O Hf Hf O Hf O O O O O Hf Hf O Hf Hf O O O Hf O Hf Hf O O Hf O O O Hf O Hf Hf Dy Dy Dy Dy O O Dy O O O O O O O Ti Ti O O Dy O O", "tags": "000011000110111111111010000111101010110101001101010011001110000000001100122111212212122122211111112122112221221221221211122211112212211221222111111111111111111111111", "positions_angstrom": [[4.75, 7.036, 8.648], [2.42, 5.132, 5.902], [0.911, 1.338, 6.167], [9.968, 1.146, 5.398], [5.039, 0.879, 12.2], [7.936, 6.437, 8.802], [4.015, 5.354, 6.28], [6.361, 6.863, 8.858], [9.177, 10.267, 5.831], [10.367, 8.256, 10.03], [3.646, 5.871, 12.553], [8.077, 5.046, 8.001], [2.724, 3.458, 12.627], [1.968, 2.07, 12.293], [8.608, 6.088, 10.299], [0.346, 8.419, 11.614], [9.168, 5.393, 14.862], [0.552, 10.008, 11.827], [7.238, 8.527, 11.212], [2.234, 8.728, 9.293], [1.423, 4.673, 9.378], [4.184, 5.686, 7.889], [3.009, 8.268, 10.631], [8.884, 2.545, 8.113], [4.571, 6.675, 5.492], [6.017, 2.934, 6.255], [1.333, 4.062, 6.496], [4.118, 0.606, 10.92], [1.851, 7.722, 11.654], [6.659, 3.216, 13.377], [3.719, 9.523, 11.365], [9.097, 10.41, 7.471], [10.348, 4.873, 13.926], [2.568, 8.235, 5.511], [4.508, 0.749, 9.378], [8.727, 3.839, 7.14], [8.673, 0.62, 12.23], [7.068, 0.9, 9.642], [7.56, 3.459, 6.05], [9.222, 4.686, 10.916], [10.188, 4.301, 6.503], [2.731, 1.411, 11.028], [1.618, 2.688, 5.661], [0.97, 7.788, 8.864], [1.249, 6.235, 8.999], [10.053, 0.767, 11.509], [4.386, 8.223, 7.588], [0.412, 2.111, 11.807], [6.209, 0.022, 7.507], [9.773, 0.6, 9.861], [0.701, 8.116, 7.329], [10.209, 9.089, 5.311], [10.462, 4.194, 9.947], [3.602, 4.491, 11.705], [6.171, 10.5, 5.877], [0.667, 1.459, 7.767], [8.579, 7.747, 8.207], [5.122, 4.025, 11.362], [4.122, 7.227, 10.123], [5.818, 1.536, 5.416], [7.659, 10.104, 5.301], [1.819, 3.884, 8.017], [4.148, 8.184, 5.965], [5.887, 1.155, 8.617], [1.2, 8.951, 6.025], [4.926, 4.071, 5.863], [9.696, 1.158, 8.357], [5.078, 9.391, 5.376], [7.9, 3.752, 11.103], [6.611, 4.177, 12.106], [1.77, 10.483, 6.037], [5.759, 2.565, 7.826], [7.177, 7.927, 19.651], [4.313, 2.478, 22.939], [0.313, 9.482, 21.351], [7.024, 4.268, 19.691], [9.212, 1.593, 18.978], [5.774, 9.385, 18.973], [6.979, 7.728, 21.836], [3.909, 10.339, 18.904], [4.316, 5.977, 22.938], [3.17, 0.729, 23.361], [8.044, 0.552, 15.357], [5.612, 7.727, 23.309], [10.413, 9.626, 18.024], [0.315, 5.98, 21.35], [5.564, 9.481, 21.352], [9.918, 4.982, 12.354], [0.36, 4.228, 23.306], [8.089, 2.478, 21.547], [8.092, 5.979, 21.546], [3.916, 7.2, 17.241], [2.384, 8.618, 17.186], [8.839, 8.473, 16.093], [5.212, 2.649, 18.302], [8.773, 8.094, 18.019], [2.55, 8.361, 14.34], [1.679, 0.854, 19.744], [8.42, 4.229, 23.358], [1.768, 9.492, 18.893], [5.561, 2.48, 21.352], [3.172, 7.729, 23.36], [0.224, 2.261, 16.976], [5.185, 5.528, 17.603], [0.31, 2.477, 21.348], [9.565, 2.477, 22.935], [3.169, 4.229, 23.363], [4.666, 7.566, 19.132], [5.611, 4.228, 23.308], [9.568, 9.478, 22.939], [6.448, 0.724, 19.722], [9.564, 5.977, 22.936], [0.363, 0.73, 23.308], [0.554, 2.623, 19.041], [1.728, 4.229, 21.835], [2.842, 9.48, 21.548], [3.93, 1.755, 19.484], [5.564, 5.978, 21.351], [5.42, 8.641, 16.969], [1.62, 7.732, 19.735], [1.666, 4.18, 19.859], [8.422, 0.73, 23.363], [4.315, 9.479, 22.937], [6.978, 0.729, 21.837], [7.561, 9.866, 17.782], [9.273, 0.764, 16.96], [7.812, 7.401, 12.617], [10.392, 6.946, 17.627], [2.839, 2.48, 21.55], [2.842, 5.978, 21.549], [7.27, 2.421, 18.931], [5.612, 0.73, 23.31], [1.728, 0.728, 21.834], [6.217, 6.09, 19.148], [10.107, 4.396, 18.533], [8.09, 9.479, 21.555], [1.73, 7.729, 21.834], [5.478, 0.052, 14.791], [8.421, 7.726, 23.362], [0.362, 7.73, 23.307], [6.977, 4.229, 21.834], [0.37, 0.189, 15.602], [6.88, 9.402, 15.7], [0.979, 5.884, 19.024], [8.792, 4.701, 16.836], [3.724, 10.166, 13.73], [6.962, 1.16, 13.406], [8.032, 9.423, 9.519], [6.928, 8.282, 14.096], [2.677, 4.573, 10.371], [0.585, 8.523, 15.805], [2.08, 1.123, 13.609], [0.274, 3.348, 14.353], [3.721, 6.084, 15.475], [2.635, 2.613, 18.33], [6.825, 5.72, 12.482], [1.124, 5.885, 14.218], [7.744, 6.334, 17.809], [2.794, 6.559, 14.018], [1.152, 1.991, 15.276], [2.519, 5.714, 17.805], [7.885, 2.69, 17.094], [3.745, 3.942, 17.006], [9.833, 7.825, 12.684], [2.726, 2.568, 15.666]]}, "notes_on_the_results": {"known_limit": "Where our DFT code holds a lanthanide's 4f shell in the core, it uses pslibrary's PAW files with an added f projector. That projector was set by agreement with VASP, so a repeat in VASP isn't wholly independent. "}, "run_times": ["melt and quench of 2 cells with the learned potential PET-MAD, 64 runs (165 atoms): 1,990 to 5,839 s each on 4 vCPUs (AMD EPYC, Intel Xeon).", "r²SCAN relaxation in our DFT code, 128 runs (165 atoms): 114 to 1,464 s each on 16 vCPUs (AMD EPYC, Intel Xeon).", "HSE06 single point in our DFT code, 4 runs (165 atoms): 517 to 882 s each on 16 vCPUs (AMD EPYC)."]}